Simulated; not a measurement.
{"material": "amorphous Sb₃₄As₂₃Se₄₃", "family": "selector and phase-change alloys", "design": {"base": "Se", "second": "Sb", "second_percent": 34, "third": "As", "third_percent": 23, "fourth": null, "fourth_percent": 0}, "nominal_atomic_percent": {"As": 23.0, "Sb": 34.0, "Se": 43.0}, "method": "A learned potential (a NEP) cooled 6 melts of about 100 atoms (starting temperature 1200 K) at 0.7 K/ps, under 0.3 GPa, and another, PET-MAD, annealed them. r²SCAN+rVV10 then relaxed each glass's atoms and volume at 0 K. The melts were cooled under a load, which was chosen to bring six trial glasses near their measured densities. So fast a quench leaves more disorder than a real glass has, and the composition may really crystallise or unmix. VASP then calculated the cells in r²SCAN+rVV10 at one k-point, without spin. A cell counts as relaxed if no force is over 0.15 eV/Å. A learned potential proposes how the ions follow a strain or a field, and directions in which it slides are pinned. That can leave one cell's modulus a fifth too high. The moduli are Voigt's averages, an upper bound. Neighbours are counted within 0.4 Å of the sum of their covalent radii but not across four-membered rings, and their means are over the atoms. The mean bond length averages each kind of bond's median. The formation energy is from the elements' crystals and molecules, whose runs had their own cutoff and k-meshes, with no correction. The electrons' responses are plain r²SCAN's. The spectrum is of independent electrons on a finer mesh, with the empty bands raised by HSE06's shift. Tauc's line is fitted where α is 100,000 to 400,000 per cm. The index is at 1550 nm, from that spectrum alone. The index leaves out the defects' absorption, below the Tauc gap or under 0.25 eV in r²SCAN. A nearly gapless cell's index can be a fifth from the others'.", "check_against_measurements": {"summary": "Against measurements on chalcogenide films and glasses, this method's mean error, and its root-mean-square error in a change, were: density 3% low and 4% (32 cases, and 1 with no value); Young's modulus 14% low and 20% (32 cases); index 7% high and 11% (18 cases); dielectric constant κ 4% high and 24% (8 cases, and 2 with no value); Tauc gap 22% low and 29% (27 cases). Over amorphous materials of all sorts, they were 1% high and 2% for 50 bond lengths, and 1% high and 13% for 53 coordination numbers. Between like materials the Tauc gap did no better than predicting no change. There were too few cases to judge dielectric constant κ. No formation energy or thermal conductivity was compared.", "properties": {"density": {"bar": "met", "least_change_taken_as_resolved": "10%"}, "Young's modulus": {"bar": "missed, with an error in a change of 20%, against a bar of 13% and 44% for predicting no change", "least_change_taken_as_resolved": "22%"}, "refractive index": {"bar": "missed, with an error in a change of 11%, against a bar of 3.5% and 22% for predicting no change", "least_change_taken_as_resolved": "13%"}, "mean bond length": {"bar": "missed, with an error in a change of 2.7% among films, against a bar of 2% and 22% for predicting no change", "least_change_taken_as_resolved": "4%"}, "mean coordination number": {"bar": "missed, with an error in a change of 13% (15% among films), against a bar of 10% and 69% for predicting no change", "least_change_taken_as_resolved": "17%"}}, "failed": {"Tauc gap, between like materials": "an error in a change of 29%, against a bar of 9% and 24% for predicting no change"}}, "remarks": ["Tauc's line is fitted to the cells' mean r²SCAN spectrum of independent electrons, raised by that much, where α is 100,000 to 400,000 cm⁻¹."], "density_g_per_cm3": {"mean": 5.226, "standard_error": 0.022, "cells": 6}, "youngs_modulus_gpa": {"mean": 22.598, "standard_error": 0.631, "cells": 6}, "refractive_index": {"mean": 3.711, "standard_error": 0.026, "cells": 4}, "static_dielectric_constant": {"mean": 25.159, "standard_error": 1.95, "cells": 3}, "tauc_gap_ev": {"mean": 1.008, "standard_error": 0.04, "cells": 4}, "mean_coordination": {"mean": 2.667, "standard_error": 0.011, "cells": 6}, "mean_bond_length_angstrom": {"mean": 2.621, "standard_error": 0.002, "cells": 6}, "formation_energy_ev_per_atom": {"mean": -0.075, "standard_error": 0.004, "cells": 6}, "reuss_lower_bound_on_youngs_modulus_gpa": 20.147, "neighbours": {"As": {"As": {"number": 1.435, "median_distance_angstrom": 2.479}, "Sb": {"number": 1.014, "median_distance_angstrom": 2.716}, "Se": {"number": 0.616, "median_distance_angstrom": 2.418}}, "Sb": {"As": {"number": 0.686, "median_distance_angstrom": 2.716}, "Sb": {"number": 0.265, "median_distance_angstrom": 2.938}, "Se": {"number": 2.201, "median_distance_angstrom": 2.641}}, "Se": {"As": {"number": 0.329, "median_distance_angstrom": 2.418}, "Sb": {"number": 1.74, "median_distance_angstrom": 2.641}}}, "spectrum": {"note": "Near and below the gap it includes the defect states that so fast a quench leaves.", "photon_energy_ev": [0.5, 1.0, 1.5, 2.0, 2.5, 3.0, 3.5, 4.0], "epsilon_2": [4.414, 0.957, 4.454, 8.827, 12.777, 14.706, 15.138, 14.32]}, "notes_on_the_results": {"remarks": ["Cell 2 gave no response to a field. Its gap in r²SCAN is under 0.25 eV, which is too narrow for a finite field.", "HSE06's highest filled and lowest empty levels at Γ, which may be a defect's, lie 1.11, 0.24, 0.96, 0.86 eV apart in the cells. It puts the six levels on each side of the gap 0.33 eV further apart, on average, than r²SCAN does.", "The cells' own indices are 3.689, 3.673, 3.787, 3.696, and those cells' mean density is 5.215 g/cm³."]}, "run_times": ["melt and quench on a learned NEP in LAMMPS, and an anneal on PET-MAD-S 1.6, 6 runs (98 to 102 atoms): 1,102 to 1,167 s each on 4 vCPUs (AMD EPYC).", "r²SCAN+rVV10 relaxation in VASP, 6 runs (98 to 102 atoms): 431 to 1,060 s each on 16 vCPUs (AMD EPYC, Intel Xeon).", "r²SCAN response to a field in VASP, 3 runs (98 to 102 atoms): 1,779 to 3,128 s each on 16 vCPUs (AMD EPYC).", "r²SCAN+rVV10 force constants in VASP, 3 runs (98 to 102 atoms): 443 to 846 s each on 16 vCPUs (AMD EPYC).", "r²SCAN+rVV10 elastic constants in VASP, 6 runs (98 to 102 atoms): 630 to 1,368 s each on 16 vCPUs (AMD EPYC).", "HSE06 levels in VASP, 4 runs (98 to 102 atoms): 158 to 191 s each on 16 vCPUs (AMD EPYC, Intel Xeon).", "r²SCAN optical spectrum in VASP, 4 runs (98 to 102 atoms): 406 to 783 s each on 16 vCPUs (AMD EPYC).", "r²SCAN response to a field in VASP, with no result: 90 s on 16 vCPUs (Intel Xeon)."]}